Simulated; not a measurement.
{"series": "A free film of a compound in the phase polar orthorhombic (Pca2₁) with (100) faces, 2 layers of cations thick, at its crystal's own lattice, with 2 × (O replaced by 2 F) on each face of the cell", "what_changes": "the compound", "about": "These values are gathered from the members' own records, and the series may have further members that aren't given here. A pair of members is compared in the methods that have both. The methods disagree on it if two put it in opposite orders, each by more than any stated margin, and it's otherwise too close to tell if one is within that margin. Signs are counted likewise. A percentage is null where the mean size is within the margin. Agreement between methods doesn't show that they're right.", "quantities": [{"quantity": "the mean surface energy of its two faces, against free HF and H2O at 0 K, in J/m²", "methods_and_checks": ["Single points, in VASP unless another code is named, on r²SCAN+rVV10 structures that the learned potential PET-MAD searched, at 0 K with static nuclei. One-shot HSE06 is HSE06's energy and levels on r²SCAN+rVV10's orbitals, without self-consistency. It hasn't been checked against measurements. A search with twice the effort, from another seed, found a lower form, by over 0.02 J/m², in 3 of 34 films with an ending or moved ions that keep their phase. The largest gain was 0.09 J/m², or 8% of their mean surface energy. The records give the forms so found, but a film with no such start may have missed as much."], "members": [{"member": "HfO2", "note": "A film that we count as having left this phase is 0.24 J/m² lower in r²SCAN+rVV10. Any faces with which it leaves its phase are passed over, so its faces needn't be those that it has at other thicknesses. Its polar shift is only rough, and can be off by up to 40% of the crystal's. It's taken from its middle cations' bonded anions alone, as the film is too thin or too rearranged for their whole cages.", "r²SCAN+rVV10": -1.095, "r²SCAN": -1.234, "PBEsol": -1.015, "LDA": -1.147, "one-shot HSE06": -1.075, "HSE06": -1.078}, {"member": "ZrO2", "note": "A film that we count as having left this phase is 0.22 J/m² lower in r²SCAN+rVV10. Any faces with which it leaves its phase are passed over, so its faces needn't be those that it has at other thicknesses. Its polar shift is only rough, and can be off by up to 40% of the crystal's. It's taken from its middle cations' bonded anions alone, as the film is too thin or too rearranged for their whole cages.", "r²SCAN+rVV10": -1.113, "r²SCAN": -1.239, "PBEsol": -1.035, "LDA": -1.16, "one-shot HSE06": -1.1, "HSE06": -1.106}, {"member": "Hf0.5Zr0.5O2", "note": "A film that we count as having left this phase is 0.23 J/m² lower in r²SCAN+rVV10. Any faces with which it leaves its phase are passed over, so its faces needn't be those that it has at other thicknesses. Its polar shift is only rough, and can be off by up to 40% of the crystal's. It's taken from its middle cations' bonded anions alone, as the film is too thin or too rearranged for their whole cages.", "r²SCAN+rVV10": -1.106, "r²SCAN": -1.238, "PBEsol": -1.026, "LDA": -1.155, "one-shot HSE06": -1.089, "HSE06": -1.094}], "agreement": {"margin": 0.02, "all methods": {"on_each_member's_sign": {"agree": 3, "disagree": 0}, "on_each_pair's_order": {"agree": 0, "disagree": 0, "too_close_to_tell": 3}}, "r²SCAN against r²SCAN+rVV10": {"on_each_member's_sign": {"agree": 3, "disagree": 0}, "on_each_pair's_order": {"agree": 0, "disagree": 0, "too_close_to_tell": 3}, "mean_difference": -0.132, "mean_absolute_difference_as_percent_of_the_mean_size": 12.0, "mean_absolute_difference_in_changes_between_members_as_percent_of_their_mean_size": null}, "PBEsol against r²SCAN+rVV10": {"on_each_member's_sign": {"agree": 3, "disagree": 0}, "on_each_pair's_order": {"agree": 0, "disagree": 0, "too_close_to_tell": 3}, "mean_difference": 0.0793, "mean_absolute_difference_as_percent_of_the_mean_size": 7.2, "mean_absolute_difference_in_changes_between_members_as_percent_of_their_mean_size": null}, "LDA against r²SCAN+rVV10": {"on_each_member's_sign": {"agree": 3, "disagree": 0}, "on_each_pair's_order": {"agree": 0, "disagree": 0, "too_close_to_tell": 3}, "mean_difference": -0.0493, "mean_absolute_difference_as_percent_of_the_mean_size": 4.5, "mean_absolute_difference_in_changes_between_members_as_percent_of_their_mean_size": null}, "one-shot HSE06 against r²SCAN+rVV10": {"on_each_member's_sign": {"agree": 3, "disagree": 0}, "on_each_pair's_order": {"agree": 0, "disagree": 0, "too_close_to_tell": 3}, "mean_difference": 0.0167, "mean_absolute_difference_as_percent_of_the_mean_size": 1.5, "mean_absolute_difference_in_changes_between_members_as_percent_of_their_mean_size": null}, "HSE06 against r²SCAN+rVV10": {"on_each_member's_sign": {"agree": 3, "disagree": 0}, "on_each_pair's_order": {"agree": 0, "disagree": 0, "too_close_to_tell": 3}, "mean_difference": 0.012, "mean_absolute_difference_as_percent_of_the_mean_size": 1.1, "mean_absolute_difference_in_changes_between_members_as_percent_of_their_mean_size": null}}}, {"quantity": "the film's energy over the compound's usual crystal, against free HF and H2O at 0 K, in meV per cation", "methods_and_checks": ["Single points, in VASP unless another code is named, on r²SCAN+rVV10 structures that the learned potential PET-MAD searched, at 0 K with static nuclei. One-shot HSE06 is HSE06's energy and levels on r²SCAN+rVV10's orbitals, without self-consistency. It hasn't been checked against measurements. A search with twice the effort, from another seed, found a lower form, by over 0.02 J/m², in 3 of 34 films with an ending or moved ions that keep their phase. The largest gain was 0.09 J/m², or 8% of their mean surface energy. The records give the forms so found, but a film with no such start may have missed as much."], "members": [{"member": "HfO2", "note": "A film that we count as having left this phase is 0.24 J/m² lower in r²SCAN+rVV10. Any faces with which it leaves its phase are passed over, so its faces needn't be those that it has at other thicknesses. Its polar shift is only rough, and can be off by up to 40% of the crystal's. It's taken from its middle cations' bonded anions alone, as the film is too thin or too rearranged for their whole cages.", "r²SCAN+rVV10": -818.5, "r²SCAN": -910.9, "PBEsol": -740.1, "LDA": -855.6, "one-shot HSE06": -775.6, "HSE06": -777.7}, {"member": "ZrO2", "note": "A film that we count as having left this phase is 0.22 J/m² lower in r²SCAN+rVV10. Any faces with which it leaves its phase are passed over, so its faces needn't be those that it has at other thicknesses. Its polar shift is only rough, and can be off by up to 40% of the crystal's. It's taken from its middle cations' bonded anions alone, as the film is too thin or too rearranged for their whole cages.", "r²SCAN+rVV10": -859.1, "r²SCAN": -944.9, "PBEsol": -778.9, "LDA": -891.9, "one-shot HSE06": -821.0, "HSE06": -825.9}, {"member": "Hf0.5Zr0.5O2", "note": "A film that we count as having left this phase is 0.23 J/m² lower in r²SCAN+rVV10. Any faces with which it leaves its phase are passed over, so its faces needn't be those that it has at other thicknesses. Its polar shift is only rough, and can be off by up to 40% of the crystal's. It's taken from its middle cations' bonded anions alone, as the film is too thin or too rearranged for their whole cages.", "r²SCAN+rVV10": -841.3, "r²SCAN": -930.4, "PBEsol": -761.1, "LDA": -875.6, "one-shot HSE06": -800.2, "HSE06": -803.9}], "agreement": {"margin": 3.0, "all methods": {"on_each_member's_sign": {"agree": 3, "disagree": 0}, "on_each_pair's_order": {"agree": 3, "disagree": 0}}, "r²SCAN against r²SCAN+rVV10": {"on_each_member's_sign": {"agree": 3, "disagree": 0}, "on_each_pair's_order": {"agree": 3, "disagree": 0}, "mean_difference": -89.1, "mean_absolute_difference_as_percent_of_the_mean_size": 10.6, "mean_absolute_difference_in_changes_between_members_as_percent_of_their_mean_size": 16.3}, "PBEsol against r²SCAN+rVV10": {"on_each_member's_sign": {"agree": 3, "disagree": 0}, "on_each_pair's_order": {"agree": 3, "disagree": 0}, "mean_difference": 79.6, "mean_absolute_difference_as_percent_of_the_mean_size": 9.5, "mean_absolute_difference_in_changes_between_members_as_percent_of_their_mean_size": 4.4}, "LDA against r²SCAN+rVV10": {"on_each_member's_sign": {"agree": 3, "disagree": 0}, "on_each_pair's_order": {"agree": 3, "disagree": 0}, "mean_difference": -34.7, "mean_absolute_difference_as_percent_of_the_mean_size": 4.1, "mean_absolute_difference_in_changes_between_members_as_percent_of_their_mean_size": 10.6}, "one-shot HSE06 against r²SCAN+rVV10": {"on_each_member's_sign": {"agree": 3, "disagree": 0}, "on_each_pair's_order": {"agree": 3, "disagree": 0}, "mean_difference": 40.7, "mean_absolute_difference_as_percent_of_the_mean_size": 4.8, "mean_absolute_difference_in_changes_between_members_as_percent_of_their_mean_size": 11.8}, "HSE06 against r²SCAN+rVV10": {"on_each_member's_sign": {"agree": 3, "disagree": 0}, "on_each_pair's_order": {"agree": 3, "disagree": 0}, "mean_difference": 37.1, "mean_absolute_difference_as_percent_of_the_mean_size": 4.4, "mean_absolute_difference_in_changes_between_members_as_percent_of_their_mean_size": 18.7}}}, {"quantity": "the film's gap, in eV", "methods_and_checks": ["Single points, in VASP unless another code is named, on r²SCAN+rVV10 structures that the learned potential PET-MAD searched, at 0 K with static nuclei. One-shot HSE06 is HSE06's energy and levels on r²SCAN+rVV10's orbitals, without self-consistency. The crystals' ionisation energies in HSE06, one-shot or self-consistent, against 9 from photoemission on oxides and GaN: 7% off on average (our mark is 10%), and 3 are too large in size; the changes between them are 71% off (mark 50%), and 24 of 27 go the right way. This missed our marks. A search with twice the effort, from another seed, found a lower form, by over 0.02 J/m², in 3 of 34 films with an ending or moved ions that keep their phase. The largest gain was 0.09 J/m², or 8% of their mean surface energy. The records give the forms so found, but a film with no such start may have missed as much. One-shot gaps are wider than self-consistent ones by 10% in TiO2, 32% in CeO2, and within 5% of them in our other compounds that had both."], "members": [{"member": "HfO2", "note": "A film that we count as having left this phase is 0.24 J/m² lower in r²SCAN+rVV10. Any faces with which it leaves its phase are passed over, so its faces needn't be those that it has at other thicknesses. Its polar shift is only rough, and can be off by up to 40% of the crystal's. It's taken from its middle cations' bonded anions alone, as the film is too thin or too rearranged for their whole cages.", "r²SCAN+rVV10": 5.54, "one-shot HSE06": 6.86, "HSE06": 6.77}, {"member": "ZrO2", "note": "A film that we count as having left this phase is 0.22 J/m² lower in r²SCAN+rVV10. Any faces with which it leaves its phase are passed over, so its faces needn't be those that it has at other thicknesses. Its polar shift is only rough, and can be off by up to 40% of the crystal's. It's taken from its middle cations' bonded anions alone, as the film is too thin or too rearranged for their whole cages.", "r²SCAN+rVV10": 4.95, "one-shot HSE06": 6.23, "HSE06": 6.14}, {"member": "Hf0.5Zr0.5O2", "note": "A film that we count as having left this phase is 0.23 J/m² lower in r²SCAN+rVV10. Any faces with which it leaves its phase are passed over, so its faces needn't be those that it has at other thicknesses. Its polar shift is only rough, and can be off by up to 40% of the crystal's. It's taken from its middle cations' bonded anions alone, as the film is too thin or too rearranged for their whole cages.", "r²SCAN+rVV10": 5.03, "one-shot HSE06": 6.32, "HSE06": 6.24}], "agreement": {"margin": 0.05, "all methods": {"on_each_member's_sign": {"agree": 3, "disagree": 0}, "on_each_pair's_order": {"agree": 3, "disagree": 0}}, "one-shot HSE06 against r²SCAN+rVV10": {"on_each_member's_sign": {"agree": 3, "disagree": 0}, "on_each_pair's_order": {"agree": 3, "disagree": 0}, "mean_difference": 1.3, "mean_absolute_difference_as_percent_of_the_mean_size": 25.1, "mean_absolute_difference_in_changes_between_members_as_percent_of_their_mean_size": 6.8}, "HSE06 against r²SCAN+rVV10": {"on_each_member's_sign": {"agree": 3, "disagree": 0}, "on_each_pair's_order": {"agree": 3, "disagree": 0}, "mean_difference": 1.21, "mean_absolute_difference_as_percent_of_the_mean_size": 23.4, "mean_absolute_difference_in_changes_between_members_as_percent_of_their_mean_size": 6.8}}}, {"quantity": "the crystal's ionisation energy through the film's faces, as their mean, in eV", "methods_and_checks": ["Single points, in VASP unless another code is named, on r²SCAN+rVV10 structures that the learned potential PET-MAD searched, at 0 K with static nuclei. One-shot HSE06 is HSE06's energy and levels on r²SCAN+rVV10's orbitals, without self-consistency. The crystals' ionisation energies in HSE06, one-shot or self-consistent, against 9 from photoemission on oxides and GaN: 7% off on average (our mark is 10%), and 3 are too large in size; the changes between them are 71% off (mark 50%), and 24 of 27 go the right way. This missed our marks. A search with twice the effort, from another seed, found a lower form, by over 0.02 J/m², in 3 of 34 films with an ending or moved ions that keep their phase. The largest gain was 0.09 J/m², or 8% of their mean surface energy. The records give the forms so found, but a film with no such start may have missed as much. One-shot gaps are wider than self-consistent ones by 10% in TiO2, 32% in CeO2, and within 5% of them in our other compounds that had both."], "members": [{"member": "HfO2", "note": "A film that we count as having left this phase is 0.24 J/m² lower in r²SCAN+rVV10. Any faces with which it leaves its phase are passed over, so its faces needn't be those that it has at other thicknesses. Its polar shift is only rough, and can be off by up to 40% of the crystal's. It's taken from its middle cations' bonded anions alone, as the film is too thin or too rearranged for their whole cages.", "r²SCAN+rVV10": 9.7, "one-shot HSE06": 10.45, "HSE06": 10.58}, {"member": "ZrO2", "note": "A film that we count as having left this phase is 0.22 J/m² lower in r²SCAN+rVV10. Any faces with which it leaves its phase are passed over, so its faces needn't be those that it has at other thicknesses. Its polar shift is only rough, and can be off by up to 40% of the crystal's. It's taken from its middle cations' bonded anions alone, as the film is too thin or too rearranged for their whole cages.", "r²SCAN+rVV10": 9.62, "one-shot HSE06": 10.36, "HSE06": 10.5}, {"member": "Hf0.5Zr0.5O2", "note": "A film that we count as having left this phase is 0.23 J/m² lower in r²SCAN+rVV10. Any faces with which it leaves its phase are passed over, so its faces needn't be those that it has at other thicknesses. Its polar shift is only rough, and can be off by up to 40% of the crystal's. It's taken from its middle cations' bonded anions alone, as the film is too thin or too rearranged for their whole cages.", "r²SCAN+rVV10": 9.64, "one-shot HSE06": 10.39, "HSE06": 10.52}], "agreement": {"margin": 0.05, "all methods": {"on_each_member's_sign": {"agree": 3, "disagree": 0}, "on_each_pair's_order": {"agree": 2, "disagree": 0, "too_close_to_tell": 1}}, "one-shot HSE06 against r²SCAN+rVV10": {"on_each_member's_sign": {"agree": 3, "disagree": 0}, "on_each_pair's_order": {"agree": 2, "disagree": 0, "too_close_to_tell": 1}, "mean_difference": 0.747, "mean_absolute_difference_as_percent_of_the_mean_size": 7.7, "mean_absolute_difference_in_changes_between_members_as_percent_of_their_mean_size": 12.5}, "HSE06 against r²SCAN+rVV10": {"on_each_member's_sign": {"agree": 3, "disagree": 0}, "on_each_pair's_order": {"agree": 2, "disagree": 0, "too_close_to_tell": 1}, "mean_difference": 0.88, "mean_absolute_difference_as_percent_of_the_mean_size": 9.1, "mean_absolute_difference_in_changes_between_members_as_percent_of_their_mean_size": 0.0}}}, {"quantity": "the mean surface stress, in N/m", "methods_and_checks": ["Single points, in VASP unless another code is named, on r²SCAN+rVV10 structures that the learned potential PET-MAD searched, at 0 K with static nuclei. One-shot HSE06 is HSE06's energy and levels on r²SCAN+rVV10's orbitals, without self-consistency. It hasn't been checked against measurements. A search with twice the effort, from another seed, found a lower form, by over 0.02 J/m², in 3 of 34 films with an ending or moved ions that keep their phase. The largest gain was 0.09 J/m², or 8% of their mean surface energy. The records give the forms so found, but a film with no such start may have missed as much."], "members": [{"member": "HfO2", "note": "A film that we count as having left this phase is 0.24 J/m² lower in r²SCAN+rVV10. Any faces with which it leaves its phase are passed over, so its faces needn't be those that it has at other thicknesses. Its polar shift is only rough, and can be off by up to 40% of the crystal's. It's taken from its middle cations' bonded anions alone, as the film is too thin or too rearranged for their whole cages.", "r²SCAN+rVV10": 0.0}, {"member": "ZrO2", "note": "A film that we count as having left this phase is 0.22 J/m² lower in r²SCAN+rVV10. Any faces with which it leaves its phase are passed over, so its faces needn't be those that it has at other thicknesses. Its polar shift is only rough, and can be off by up to 40% of the crystal's. It's taken from its middle cations' bonded anions alone, as the film is too thin or too rearranged for their whole cages.", "r²SCAN+rVV10": 0.05}, {"member": "Hf0.5Zr0.5O2", "note": "A film that we count as having left this phase is 0.23 J/m² lower in r²SCAN+rVV10. Any faces with which it leaves its phase are passed over, so its faces needn't be those that it has at other thicknesses. Its polar shift is only rough, and can be off by up to 40% of the crystal's. It's taken from its middle cations' bonded anions alone, as the film is too thin or too rearranged for their whole cages.", "r²SCAN+rVV10": 0.0}]}, {"quantity": "the polar shift in the film's middle, as a percentage of the crystal's", "methods_and_checks": ["Single points, in VASP unless another code is named, on r²SCAN+rVV10 structures that the learned potential PET-MAD searched, at 0 K with static nuclei. One-shot HSE06 is HSE06's energy and levels on r²SCAN+rVV10's orbitals, without self-consistency. It hasn't been checked against measurements. A search with twice the effort, from another seed, found a lower form, by over 0.02 J/m², in 3 of 34 films with an ending or moved ions that keep their phase. The largest gain was 0.09 J/m², or 8% of their mean surface energy. The records give the forms so found, but a film with no such start may have missed as much."], "members": [{"member": "HfO2", "note": "A film that we count as having left this phase is 0.24 J/m² lower in r²SCAN+rVV10. Any faces with which it leaves its phase are passed over, so its faces needn't be those that it has at other thicknesses. Its polar shift is only rough, and can be off by up to 40% of the crystal's. It's taken from its middle cations' bonded anions alone, as the film is too thin or too rearranged for their whole cages."}, {"member": "ZrO2", "note": "A film that we count as having left this phase is 0.22 J/m² lower in r²SCAN+rVV10. Any faces with which it leaves its phase are passed over, so its faces needn't be those that it has at other thicknesses. Its polar shift is only rough, and can be off by up to 40% of the crystal's. It's taken from its middle cations' bonded anions alone, as the film is too thin or too rearranged for their whole cages."}, {"member": "Hf0.5Zr0.5O2", "note": "A film that we count as having left this phase is 0.23 J/m² lower in r²SCAN+rVV10. Any faces with which it leaves its phase are passed over, so its faces needn't be those that it has at other thicknesses. Its polar shift is only rough, and can be off by up to 40% of the crystal's. It's taken from its middle cations' bonded anions alone, as the film is too thin or too rearranged for their whole cages."}]}]}